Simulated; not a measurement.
{"formula": "Fe6Pd12Au", "space_group": "R-3", "property": "electric field gradients and quadrupole couplings", "method": {"name": "r²SCAN", "program": "our DFT code", "known_error": "These runs use our DFT code's usual PAW data, as the ground state did."}, "notes": ["The gradients are for atoms at rest. Vzz is the tensor's principal value of largest size. A coupling is the size of eQVzz/h, for the isotope's tabulated quadrupole moment Q (Stone, IAEA, INDC(NDS)-0833, 2021). A site's number counts its element's sites in the structure's order.", "Spin–orbit coupling is left out, which can move the gradients at and beside Au. In our tests it moved some heavy elements' by next to nothing, and Bi's in Bi₂Se₃ by over half.", "The gradients are those of the magnetic state, whose order, uneven filling of the orbitals or slight distortion can give a site a gradient or an asymmetry that the structure's symmetry forbids. Where it makes a site's atoms differ, the largest is given. An NQR line leaves out the hyperfine field of that order, which would split it.", "The remaining notes are on the crystal's structure and ground state.", "r²SCAN puts the magnetic metals Cr, Fe and Co too low in energy beside many of their compounds, so one that has been made can seem unstable, most of all where that element is among its competing phases.", "r²SCAN can give a metal moments that are too large, or that the real one lacks, and can choose the wrong order."], "caution": "Some of these results are doubtful; see the notes after them.", "structure": {"cell": {"a": 11.917, "c": 6.674}, "sites": [["Fe", "18f", 0.0282, 0.2759, 0.3376], ["Pd", "18f", 0.0067, 0.1412, 0.6604], ["Pd", "18f", 0.0638, 0.5587, 0.6721], ["Au", "3a", 0, 0, 0]], "relaxed_in": "r²SCAN", "starting_structure": "a calculated one from the Alexandria database"}, "values": {"sites": {"Fe": {"Vzz_1e21_V_per_m2": -1.74, "asymmetry": 0.66}, "Pd1": {"Vzz_1e21_V_per_m2": 3.31, "asymmetry": 0.73, "isotope": "105Pd", "quadrupole_coupling_size_MHz": 52.8, "highest_NQR_line_MHz": 14.6}, "Pd2": {"Vzz_1e21_V_per_m2": 3.18, "asymmetry": 0.59, "isotope": "105Pd", "quadrupole_coupling_size_MHz": 50.7, "highest_NQR_line_MHz": 14.4}, "Au": {"Vzz_1e21_V_per_m2": 2.91, "asymmetry": 0.0, "Vzz_axis": "along c", "isotope": "197Au", "quadrupole_coupling_size_MHz": 38.5, "highest_NQR_line_MHz": 19.3}}}, "ground_state": {"method": "r²SCAN", "program": "our DFT code", "energy_above_hull_meV_per_atom": 40, "magnetic_order": "ferromagnetic"}, "notes_on_the_results": {"notes": ["By Löwdin's projections in our DFT code, Au's d orbitals hold 9.70 electrons, and dxy + dx²−y² − (dxz + dyz)/2 − dz² is 0.00, with z along the axis of Vzz. These counts move charge from anions to cations, so they compare only between sites with like neighbours, and to about 0.03 electron. A positive imbalance makes Vzz more positive, but uneven p orbitals, which aren't counted, often outweigh it.", "The gradient at Pd1 and Pd2 is what is left of large parts that cancel. In our repeats of gradients over 0.3 × 10²¹ V/m² that passed our other checks, our DFT code's and VASP's sizes differed by over a quarter at 3 of 36 sites of Pd.", "The gradient at Au is less sure than the known error says. Those of linear gold(I) were 11 to 38% too small, and those of square-planar gold(III) up to 1.9 mm/s off, most of all where the measured one is near zero.", "At Fe, Pd1 and Pd2, a coarser mesh of k-points may change the gradient by up to a quarter, or by 0.04 × 10²¹ V/m² where it is small."]}, "run_times": {"this_property": ["Our DFT code, r²SCAN single point with electric field gradients (19 atoms, 756 k-points, spin-polarised): 7.0 min on 16 vCPUs (Intel Xeon).", "Our DFT code, r²SCAN single point with electric field gradients on a coarser k-mesh as a check (19 atoms, 392 k-points, spin-polarised): 2.6 min on 16 vCPUs (Intel Xeon).", "Our DFT code, r²SCAN single point (19 atoms, 392 k-points, spin-polarised): 3.1 min on 16 vCPUs (Intel Xeon).", "Together these used 3.4 vCPU-hours."]}}